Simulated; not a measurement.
{"material": "amorphous Mo₆₄Si₂₀Au₁₆", "family": "amorphous metals", "design": {"base": "Mo", "second": "Au", "second_percent": 16, "third": "Si", "third_percent": 20, "fourth": null, "fourth_percent": 0}, "nominal_atomic_percent": {"Au": 16.0, "Mo": 64.0, "Si": 20.0}, "method": "One cell of this glass, which learned potentials quenched from the melt and DFT then relaxed. One cell's values scatter about the glass's. So fast a quench leaves more disorder than a real glass has, and the composition may really crystallise or unmix. VASP then calculated the cells in r²SCAN at one k-point, without spin. A cell counts as relaxed if no force is over 0.15 eV/Å. For the moduli, our DFT code relaxed the atoms of this cell further, to a tolerance of 0.01 eV/Å, in r²SCAN at one k-point, at VASP's volume and with spin treated as in VASP. No atom moved by more than 0.04 Å. Our DFT code then relaxed the atoms again under each of six strains, at ±1%. A cell gives no moduli if an atom then moves by over 0.15 Å. One k-point is coarse for a metal, so a finer mesh could move the moduli either way. The moduli are Voigt's averages, an upper bound. Neighbours are counted within the mean of their solid-angle shells, and their means are over the atoms. The mean bond length averages each kind of bond's median. The formation energy is from the elements' crystals and molecules, whose runs had their own cutoff and k-meshes, with no correction.", "check_against_measurements": {"summary": "Against measurements on amorphous metals, this method's mean error, and its root-mean-square error in a change, were: density 3% high and 9% (31 cases); Young's modulus 9% low and 17% (58 cases, and 2 with no value). Over amorphous materials of all sorts, they were 1% high and 2% for 50 bond lengths, and 1% high and 13% for 53 coordination numbers. No formation energy or thermal conductivity was compared. Magnetisations were compared almost only for alloys rich in Fe, Co and Ni. The spins start parallel, so a dilute alloy can keep a moment here and really be no ferromagnet, as Co₄₅Y₅₅ did, with 0.12 T. Moduli for which DFT relaxed the atoms under strain, as here, weren't compared with measurements. In those that were, a learned potential proposed how the atoms shift, which relaxes them less fully, and so gives stiffer values. So this record's method is probably further below measured moduli, on average, than that comparison shows.", "properties": {"density": {"bar": "missed, with an error in a change of 9%, against a bar of 5.5% and 80% for predicting no change", "least_change_taken_as_resolved": "10%"}, "Young's modulus": {"bar": "unchecked", "least_change_taken_as_resolved": "22%"}}}, "atoms_in_the_cell": {"Au": 16, "Mo": 64, "Si": 20}, "density_g_per_cm3": 10.426, "youngs_modulus_gpa": 138.456, "mean_coordination": 12.2, "mean_bond_length_angstrom": 2.821, "formation_energy_ev_per_atom": 0.094, "bulk_modulus_gpa": 205.1, "shear_modulus_gpa": 49.895, "failures": [], "structure_from_the_learned_potential": {"cubic_cell_side_angstrom": 11.636, "positions_angstrom": {"Au": [[9.341, 2.248, 6.729], [8.514, 7.686, 2.671], [6.009, 4.856, 8.079], [9.666, 8.909, 4.926], [5.978, 3.43, 10.905], [6.379, 2.182, 2.388], [7.599, 1.014, 4.639], [7.591, 10.131, 0.464], [10.174, 11.56, 5.45], [7.752, 8.537, 6.886], [7.227, 1.011, 10.913], [7.271, 10.026, 3.324], [10.255, 9.746, 7.829], [10.905, 1.214, 2.96], [1.336, 4.287, 9.865], [8.874, 2.853, 1.418]], "Mo": [[2.416, 3.849, 3.99], [11.252, 3.536, 0.344], [7.174, 2.42, 8.375], [1.417, 1.491, 11.615], [7.792, 11.444, 7.198], [11.108, 4.201, 2.933], [8.217, 6.383, 5.339], [3.055, 6.317, 5.157], [4.456, 2.469, 8.555], [3.226, 8.325, 9.309], [10.529, 6.433, 3.934], [8.712, 4.832, 7.897], [5.884, 7.52, 8.765], [11.449, 11.178, 9.896], [4.866, 8.762, 4.473], [2.202, 0.6, 3.679], [2.66, 1.702, 6.205], [1.934, 1.657, 9.003], [10.102, 0.549, 0.131], [0.731, 8.161, 5.407], [3.293, 10.987, 1.219], [7.495, 5.646, 10.275], [11.506, 6.411, 0.716], [1.289, 6.544, 7.933], [3.95, 5.28, 9.832], [0.302, 2.487, 5.341], [0.818, 11.011, 1.519], [3.287, 11.203, 8.169], [6.709, 6.099, 1.143], [2.084, 4.808, 0.991], [3.947, 6.678, 2.526], [4.967, 9.894, 10.525], [2.26, 4.077, 7.174], [11.62, 0.913, 7.596], [4.603, 3.951, 5.999], [1.287, 10.942, 5.992], [8.892, 7.594, 9.218], [9.272, 7.684, 0.091], [7.554, 9.961, 9.304], [8.055, 4.878, 3.286], [4.791, 11.485, 3.362], [5.148, 8.95, 1.699], [9.172, 0.674, 9.056], [2.52, 9.263, 3.507], [4.158, 0.843, 10.722], [2.131, 10.441, 10.535], [2.159, 8.347, 0.799], [0.616, 5.271, 5.499], [1.418, 6.453, 3.043], [11.471, 8.407, 2.522], [5.282, 4.562, 3.503], [4.45, 7.061, 11.493], [8.951, 3.311, 10.23], [0.023, 8.085, 9.827], [3.013, 8.622, 6.495], [5.354, 1.12, 6.43], [10.478, 5.6, 9.927], [3.703, 2.299, 1.719], [10.455, 6.79, 7.029], [11.297, 3.885, 7.788], [5.752, 6.682, 5.978], [9.813, 10.279, 2.13], [7.213, 3.793, 5.693], [5.316, 9.672, 7.46]], "Si": [[11.149, 9.447, 0.129], [4.42, 2.19, 4.23], [9.179, 5.202, 0.644], [11.17, 2.154, 9.862], [5.793, 0.188, 8.83], [8.225, 0.528, 2.053], [4.623, 4.634, 1.014], [9.244, 2.732, 4.071], [6.794, 8.049, 11.077], [3.731, 10.912, 5.549], [1.869, 6.578, 10.648], [1.17, 9.447, 8.063], [0.148, 10.456, 3.901], [1.236, 2.567, 2.213], [3.836, 6.307, 7.573], [5.619, 0.075, 0.989], [9.893, 4.522, 5.604], [6.255, 10.624, 5.379], [6.314, 6.93, 3.5], [3.343, 3.134, 10.942]]}}, "structure_relaxed_by_dft": {"cubic_cell_side_angstrom": 11.621, "positions_angstrom": {"Au": [[9.332, 2.166, 6.785], [8.605, 7.708, 2.406], [6.089, 4.924, 7.916], [9.59, 8.823, 4.947], [6.014, 3.389, 11.026], [6.374, 2.222, 2.441], [7.619, 0.989, 4.604], [7.684, 9.97, 0.395], [10.114, 11.516, 5.378], [7.424, 8.673, 6.578], [7.247, 0.906, 10.943], [7.357, 10.0, 3.291], [10.206, 9.785, 7.739], [10.942, 1.303, 2.954], [1.395, 4.36, 9.922], [8.848, 2.979, 1.544]], "Mo": [[2.438, 3.921, 3.936], [11.216, 3.543, 0.35], [7.155, 2.418, 8.493], [1.416, 1.544, 11.58], [7.775, 11.459, 7.216], [11.122, 4.261, 2.944], [8.161, 6.217, 6.053], [3.021, 6.276, 5.176], [4.467, 2.533, 8.579], [3.289, 8.332, 9.275], [10.358, 6.397, 3.995], [8.783, 4.661, 7.976], [5.837, 7.593, 8.701], [11.519, 11.124, 9.903], [4.926, 8.76, 4.454], [2.118, 0.641, 3.709], [2.583, 1.669, 6.276], [1.956, 1.82, 8.985], [10.122, 0.599, 0.141], [0.721, 8.155, 5.387], [3.287, 11.055, 1.263], [7.533, 5.543, 10.157], [11.476, 6.484, 0.767], [1.317, 6.589, 7.972], [4.058, 5.312, 9.858], [0.236, 2.482, 5.457], [0.832, 11.002, 1.511], [3.158, 11.237, 8.183], [6.676, 6.001, 1.005], [2.103, 4.915, 1.016], [3.932, 6.608, 2.644], [5.014, 9.921, 10.526], [2.267, 4.101, 7.204], [0.036, 0.807, 7.582], [4.564, 3.849, 6.019], [1.279, 10.876, 5.981], [8.75, 7.531, 8.843], [9.296, 7.601, 11.357], [7.549, 9.832, 9.18], [7.99, 5.003, 3.559], [4.869, 11.481, 3.379], [5.055, 9.051, 1.722], [9.214, 0.61, 9.098], [2.539, 9.33, 3.52], [4.128, 0.858, 10.72], [2.179, 10.36, 10.59], [2.165, 8.313, 0.924], [0.638, 5.24, 5.463], [1.377, 6.498, 3.066], [11.395, 8.397, 2.587], [5.227, 4.532, 3.518], [4.401, 7.151, 11.538], [8.955, 3.196, 10.322], [11.446, 8.059, 9.669], [3.083, 8.562, 6.481], [5.354, 1.142, 6.401], [10.489, 5.515, 9.903], [3.723, 2.308, 1.718], [10.605, 6.721, 7.014], [11.386, 3.81, 7.784], [5.645, 6.464, 5.554], [9.851, 10.378, 2.127], [7.134, 3.638, 5.642], [5.197, 9.777, 7.507]], "Si": [[11.191, 9.354, 0.146], [4.285, 2.116, 4.237], [9.166, 5.229, 0.625], [11.189, 2.12, 9.86], [5.759, 0.236, 8.834], [8.102, 0.524, 1.887], [4.576, 4.656, 1.041], [9.22, 2.739, 4.041], [6.783, 7.969, 11.001], [3.712, 10.931, 5.534], [1.833, 6.673, 10.643], [1.192, 9.418, 8.067], [0.147, 10.476, 3.881], [1.281, 2.61, 2.184], [3.906, 6.251, 7.538], [5.639, 0.019, 0.993], [9.908, 4.425, 5.613], [6.289, 10.639, 5.372], [6.391, 7.034, 3.254], [3.373, 3.185, 10.975]]}}, "run_times": ["tight r²SCAN relaxation in our DFT code, 6 runs (100 atoms): 41 to 60 s each on 16 vCPUs (AMD EPYC, Intel Xeon).", "r²SCAN relaxations in our DFT code at a strain of each sign, 31 runs (100 atoms): 60 to 228 s each on 16 vCPUs (AMD EPYC, Intel Xeon)."]}